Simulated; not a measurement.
{"formula": "BeTe", "space_group": "F-43m", "property": "the electronic and static permittivities, Born charges and optical vibrations at Γ", "method": {"name": "the dielectric response, starting from the crystal as relaxed in HSEsol", "program": "our DFT code", "run_in": "HSEsol", "as_run": ["Our DFT code calculated the response to a field and the vibrations at Γ by perturbation theory in HSEsol, for the relaxed crystal."], "by_quantity": ["birefringence: HSEsol, of the electrons alone, at long wavelengths; in size", "refractive index: HSEsol, of the electrons alone, at long wavelengths"], "in_general": "Perturbation theory gives the electronic permittivity and, except in most magnets, the Born charges. Where it can't take the ground state's functional, another stands in. Harmonic vibrations give the ions' part. Against measurements, r²SCAN's electronic permittivity was typically 5% off (HSE06's 2%), at worst 31% high or 66% low, and the top frequency 3%. Across 120 crystals, r²SCAN's static permittivity was typically 4% off below 20, and 21% above. Our DFT code gives the electrons' response and force constants. A repeat uses VASP. Our own scripts take slopes where runs give only forces or Berry phases, impose symmetry and sum rules, find the modes, and apply Gonze and Lee's formulas."}, "notes": ["Our DFT code calculated the response to a field and the vibrations at Γ by perturbation theory in HSEsol, for the relaxed crystal."], "structure": {"cell": {"a": 5.6}, "sites": [["Be", "4a", 0, 0, 0], ["Te", "4c", 0.25, 0.25, 0.25]], "relaxed_in": "HSEsol", "starting_structure": "a calculated one from the Materials Project"}, "values": {"electronic_permittivity": 6.86, "static_permittivity": 8.0, "refractive_index": 2.62, "birefringence": 0, "lowest_optical_vibration_at_Γ_in_cm⁻¹": 480, "highest_vibration_at_Γ_without_the_longitudinal_shift_in_cm⁻¹": 480, "highest_vibration_at_Γ_with_the_longitudinal_shift_in_cm⁻¹": 516}, "notes_on_the_results": {"notes": ["Electronic permittivity ε∞, with the ions held: 6.86. Well below the gap and above the vibrations, the mean gives a refractive index of 2.620.", "Born charges in e, as means over directions: Be +1.37, Te −1.37.", "Static permittivity, with the ions free and the cell held: 7.95. The ions' part comes from the vibration at 480 cm⁻¹, whose kinetic energy is 93% Be.", "Optical vibrations at Γ, without the longitudinal shift, in cm⁻¹: 480* (×3). Those marked * are infrared-active. With the field that a long polar wave brings, the highest frequency in any direction is 516 cm⁻¹."]}, "run_times": {"this_calculation": ["Our DFT code, HSEsol DFPT Γ-point phonons with their ground state (2 atoms, 6×6×6 k-mesh): 19 s on 16 vCPUs (Intel Xeon).", "Our DFT code, HSEsol single point (2 atoms, 4×4×4 k-mesh): 8 s on 16 vCPUs (Intel Xeon).", "Our DFT code, HSEsol DFPT permittivity and Born charges with their ground state (2 atoms, 4×4×4 k-mesh, 6×6×6 k-mesh for the field's response in a reduced basis, 3×3×3 k-mesh for the exact exchange in that response): 43 s on 16 vCPUs (Intel Xeon).", "Together these used 19 vCPU-minutes."]}}